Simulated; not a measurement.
{"formula": "C14H14N12O6Zn", "space_group": "P-1", "property": "point defect", "of": {"defect": "F on O's site", "site": ["O", "2i", 0.3107, 0.1684, 0.0032]}, "method": {"name": "HSE06 supercell at one k-point, with the atoms held where r²SCAN+rVV10 left them after a search in PBEsol, and corrected for its size", "program": "VASP 6.6.1, with our DFT code for the band gap and the permittivities, and pydefect 0.10.1 for the correction"}, "notes": ["Charges from +1 to −1 were calculated, in a supercell of 141 atoms whose images lie 11.2 Å apart. There, at one mean-value k-point, away from Γ, VASP relaxed 13 defect structures with PBEsol, and then, with r²SCAN+rVV10, the best at each charge that the defect held. A relaxation stops, often at its first step in the second functional, once it is predicted to gain under 4 meV more in the first or 8 meV in the second, and that gain is counted. One that runs out of steps may have up to 50 meV left. The size correction (after Kumagai and Oba) uses a static permittivity of 3.0 to 4.7 by axis. Of two sites it is on the one that is lowest at a charge of +1, by 0.81 eV in PBEsol. Its other charges were started only there, and on another site its levels may differ.", "The remaining notes are on the crystal's structure and ground state.", "The gap in r²SCAN+rVV10 is typically 20 to 30% too narrow, by our tests."], "caution": "Some of these results are doubtful; see the notes after them.", "values": {"stable_charges": null, "transition_levels": null}, "structure": {"cell": {"a": 7.336, "b": 7.934, "c": 8.598, "alpha": 90.79, "beta": 95.72, "gamma": 115.65}, "sites": [["Zn", "1a", 0, 0, 0], ["C", "2i", 0.1553, 0.2563, 0.4936], ["C", "2i", 0.1636, 0.8841, 0.7275], ["C", "2i", 0.1699, 0.7959, 0.5887], ["C", "2i", 0.1616, 0.164, 0.3561], ["C", "2i", 0.1993, 0.5989, 0.1982], ["C", "2i", 0.2153, 0.7873, 0.1438], ["C", "2i", 0.3308, 0.3354, 0.6133], ["O", "2i", 0.0553, 0.7741, 0.0635], ["O", "2i", 0.3107, 0.1684, 0.0032], ["O", "2i", 0.3739, 0.9328, 0.1838], ["N", "2i", 0.0106, 0.723, 0.4793], ["N", "2i", 0.0029, 0.0973, 0.245], ["N", "2i", 0.3517, 0.4566, 0.7333], ["N", "2i", 0.3931, 0.6037, 0.2583], ["N", "2i", 0.4735, 0.5074, 0.1868], ["N", "2i", 0.491, 0.2967, 0.6158], ["H", "2i", 0.0993, 0.5625, 0.2908], ["H", "2i", 0.1335, 0.4911, 0.1021], ["H", "2i", 0.2944, 0.9428, 0.8153], ["H", "2i", 0.2948, 0.1446, 0.3349], ["H", "2i", 0.3067, 0.7837, 0.5658], ["H", "2i", 0.359, 0.2957, 1.0497], ["H", "2i", 0.3649, 0.1005, 0.0764]], "relaxed_in": "r²SCAN+rVV10", "starting_structure": "a measured one from the Crystallography Open Database"}, "ground_state": {"method": "r²SCAN+rVV10", "program": "our DFT code", "energy_above_hull_meV_per_atom": 254, "magnetic_order": "none"}, "notes_on_the_results": {"notes": ["VASP then ran HSE06 on three of the defect's structures and on the perfect cell, with the atoms held. Those are the states that were stable in r²SCAN or might become so, and the hybrid hasn't tested any other charge. The valence-band top is the perfect cell's highest level, moved by r²SCAN's step from its k-point to the true top, and the gap of 4.1 eV is HSE06's by our DFT code.", "Its levels in HSE06 aren't settled, since not every run finished soundly.", "Counting from the valence-band top, the study from r²SCAN+rVV10's energies, in the same gap, has (+1/0) at 3.49 eV. Not all of that study's levels are settled.", "These further numbers aren't settled. By HSE06's own states, at +1 and 0, (+1/0) lies 0.84 eV below the conduction-band bottom.", "The remaining notes are on the crystal's structure and ground state.", "Its volume ends 7% smaller than in the measured structure from which it began. The calculation leaves out thermal and zero-point expansion."], "on_the_method": {"known_error": "Twenty donors' levels were 0.13 eV from measured ones on average, but the eight deeper than 0.1 eV were 0.3 off and the worst 1.2."}}, "run_times": {"this_property": ["Our DFT code, r²SCAN single point, 2 runs (47 atoms): 8 s (3×3×3 k-mesh) and 25 s (100 k-points) on 16 vCPUs (AMD EPYC).", "Our DFT code, r²SCAN single point with band energies, 3 runs (47 atoms, 3×3×3 k-mesh): from 10 s (bands at 15 k-points) to 32 s (bands at 108 k-points) on 16 vCPUs (AMD EPYC), summing to 63 s.", "Our DFT code, HSE06 single point with band energies (47 atoms, 18 k-points, bands at 4 k-points): 4.7 min on 16 vCPUs (Intel Xeon).", "Our DFT code, r²SCAN single point with band energies (47 atoms, 48 k-points, bands at 4 k-points): 6 s on 16 vCPUs (AMD EPYC).", "Our DFT code, r²SCAN DFPT Γ-point phonons, permittivity and Born charges with their ground state (47 atoms, 3×3×3 k-mesh, further k-points of its own for the field's response): 2.8 min on 16 vCPUs (Intel Xeon).", "pydefect, finite-size charge corrections, 14 runs: 2 to 4 s each on 4 vCPUs, summing to 35 s.", "Its runs, timed or not, include those on the perfect crystal, and the semilocal search for the defect's structures."]}}